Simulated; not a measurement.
{"formula": "Ba6RhPd2", "space_group": "Pnnm", "property": "orbital make-up of the electronic states", "method": {"name": "r²SCAN, with Löwdin's projections of the states", "program": "our DFT code", "known_error": "In our tests on 61 crystals, our DFT code and VASP agreed within 0.05 eV on a centre and 1 point on a share nine times in ten, but another choice of orbitals often changes a share by 10 to 60% of itself, and typically moves a centre by 0.1 eV, or by 0.3 for an early metal's d and 0.7 for a metal's p."}, "notes": ["Our DFT code projects the states on free atoms' orbitals, made orthogonal by Löwdin's method, and our own script averages over energy, so counts and shares are approximate."], "caution": "Some of these results are doubtful; see the notes after them.", "structure": {"cell": {"a": 7.543, "b": 7.875, "c": 13.364}, "sites": [["Ba", "4g", 0.216, 0.3234, 0], ["Ba", "8h", 0.235, 0.8356, 0.1624], ["Rh", "2a", 0, 0, 0], ["Pd", "4f", 0, 0.5, 0.1789]], "relaxed_in": "r²SCAN", "starting_structure": "a calculated one from the Alexandria database"}, "values": {"filled_shells": null, "shares_at_the_fermi_level_percent": null}, "ground_state": {"method": "r²SCAN", "program": "our DFT code", "energy_above_hull_meV_per_atom": 11, "magnetic_order": "ferromagnetic", "kind_of_order_is_decided_in_this_method": false}, "notes_on_the_results": {"notes": ["A run for this analysis departs from the ground state's: a moment differs by 0.30 μB. So one of the two isn't converged, or they are in different states. For that reason its figures, which follow, don't count as the crystal's values. Filled states per atom, of the shells that this analysis covers, with their centre, and in brackets their mean energies around the 10% and the 90% mark: Ba 5p, 6.0 electrons at −14.02 eV (−14.24 to −13.84); Rh 4d, 9.1 electrons at −1.64 eV (−1.80 to −1.40); Pd 4d, 9.7 electrons at −2.68 eV (−2.81 to −2.53). Energies are from the Fermi level, and states are counted down to −12 eV, or −17 for Ba 5p. A shell may have gaps between its marks, and a little weight in a distant band can pull either one far out.", "A run for this analysis departs from the ground state's: a moment differs by 0.30 μB. So one of the two isn't converged, or they are in different states. For that reason its figures, which follow, don't count as the crystal's values. States at the Fermi level, per eV and per atom of each element: Ba 5d 0.626, Rh 4d 0.087 and Pd 4d 0.032. So the states there are 66% Ba 5d, 2% Rh 4d, 1% Pd 4d and 31% in other orbitals. The d shell of Ba is wide enough to take in part of its neighbours' states, so its share can be too high. All the states, of both spins, per eV and atom: 0.628 at the Fermi level. Below it they average 0.890 over 0.3 eV and 0.719 over 1.5 eV, and above it 0.476 and 0.972. Within 1.5 eV of the Fermi level, and averaged over about 0.1 eV, that density is highest (2.11) at the upper end of that range. It is lowest (0.18) at −0.90 eV.", "The remaining notes are on the crystal's structure and ground state.", "The magnetic order is undecided, since no order with opposed spins was tried. DFT often gives a metal weak moments that the real one lacks, so this one's may not be real."]}, "run_times": {"this_property": ["Our DFT code, r²SCAN single point with density of states, 4 runs (18 atoms, 405-point k-mesh for the density of states, spin-polarised): from 5.4 min (75 k-points) to 6.5 min (196 k-points) on 16 vCPUs (AMD EPYC), summing to 23 min.", "Of these, the runs added for the analysis of the shells (methods run: r²SCAN) used 3.2 vCPU-hours.", "Of these, the runs added for the analysis of the Fermi level (methods run: r²SCAN) used 3.0 vCPU-hours.", "A calculation may also rest on runs that weren't added for it."]}}